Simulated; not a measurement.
{"formula": "AlGeS", "space_group": "R-3m", "property": "relaxed structure and formation energy", "method": {"name": "r²SCAN+rVV10", "program": "dft", "known_error": "On layered crystals in our tests, it missed measured formation enthalpies by 0.08 eV per atom and volumes by 1.9% on average. Its competing phases and elements may have used one too. Put on one zero, their energies agreed within 0.13 meV per atom in nine of ten, but about one magnetic run in fifty ended in another state."}, "notes": ["The hull is built from a list of measured and predicted phases of these elements, in the same method. Most of those were relaxed by a learned potential and then loosely by DFT, which in a few left the potential's cell as it was.", "The formation energy is relative to fcc Al, diamond Ge and orthorhombic S₈.", "Our list of phases has no other structure of this formula, so none was compared."], "caution": "Some of these results are doubtful; see the notes after them.", "values": {"formation_energy_eV_per_atom": -0.662, "energy_above_hull_meV_per_atom": 66, "cohesive_energy_eV_per_atom": 4.29, "band_gap_eV": 0.58, "gap_is_direct": false, "least_direct_gap_eV": 0.85, "density_g_per_cm3": 3.29, "volume_Å3_per_atom": 22.13, "magnetic_order": "none", "dimensions_of_bonding": 2, "is_polar": false, "nearest_neighbours_Å": {"Al–S": 2.36, "Ge–Ge": 2.37}, "neighbours": {"Al": "3 S at 2.36 Å and 1 Ge at 2.44 Å [AlS₃Ge tetrahedron, angles 105 to 113°]", "Ge": "3 Ge at 2.37 Å and 1 Al at 2.44 Å", "S": "3 Al at 2.36 Å"}, "shortest_distances_of_other_pairs_Å": {"Al–Al": 3.75}, "lowest_mixture_of_other_formulas": [{"formula": "Al4GeS4", "space_group": "Pa-3", "share_of_atoms": 0.75, "formation_energy_eV_per_atom": -0.972, "structure_is_by_analogy": true}, {"formula": "Ge", "share_of_atoms": 0.25}], "energy_above_that_mixture_meV_per_atom": 66}, "structure": {"cell": {"a": 3.754, "c": 32.632}, "sites": [["Al", "6c", 0, 0, 0.2442], ["Ge", "6c", 0, 0, 0.3188], ["S", "6c", 0, 0, 0.1177]], "relaxed_in": "r²SCAN+rVV10", "before_relaxation": {"source": "a calculated one from the Alexandria database", "space_group": "R-3m", "cell": {"a": 3.791, "c": 34.947}, "sites": [["Al", "6c", 0, 0, 0.2491], ["Ge", "6c", 0, 0, 0.3195], ["S", "6c", 0, 0, 0.1112]]}}, "notes_on_the_results": {"notes": ["DFT reaches this structure both by itself and after a learned potential has taken the relaxation's first steps. No distortion of lower symmetry was looked for, except any that an order of spins or orbitals brings, so the crystal may be unstable against one.", "With a gap as narrow as this crystal's, r²SCAN+rVV10 can put the wrong valley lowest, as it does in Ge.", "Through its 3 S, Al shares corners with 6 Al (Al–S–Al 105°). That count leaves out Ge.", "The strongest bonds, judged by their lengths, form layers, and the shortest contact between those is S–S at 3.86 Å.", "No moments survive from a start with parallel spins.", "The band gap is indirect, from Γ to a point near k = (0.47, 0, 1.48). The least direct gap lies at the zone-boundary point k = (0, 0, 1.5). Here k is in the reciprocal axes of the conventional cell.", "At its size, the gap in r²SCAN+rVV10 is typically 20 to 40% too narrow, by our tests, and can be under half the real one."]}, "run_times": {"relaxation_and_ground_state": ["The learned potential PET-MAD, first guess at the structure, which DFT may not use (6 atoms): 9 s on 4 vCPUs (Intel Xeon).", "r²SCAN+rVV10 single point, 2 runs (6 atoms, 100 k-points, spin-polarised): 6 s each on 4 vCPUs (AMD EPYC).", "r²SCAN+rVV10 relaxation, 3 runs (6 atoms): from 7 s (100 k-points, 3 steps) to 11 s (100 k-points, 7 steps) on 4 vCPUs (AMD EPYC), summing to 29 s.", "r²SCAN+rVV10 relaxation (6 atoms, 432 k-points, 4 steps): 11 s on 16 vCPUs (Intel Xeon).", "r²SCAN+rVV10 single point with band energies, 4 runs (6 atoms, 169 k-points): from 5 s (bands at 11 k-points) to 22 s (bands at 88 k-points) on 4 vCPUs, summing to 46 s.", "Together these used 9.3 vCPU-minutes."]}}